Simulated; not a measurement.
{"material": "amorphous Si₉₁Ca₉ oxynitride with 52% N", "family": "silicate glasses and oxynitrides", "design": {"base": "Si", "second": "Ca", "second_percent": 9, "third": null, "third_percent": 0, "fourth": null, "fourth_percent": 0, "nitrogen": 52}, "nominal_atomic_percent": {"Ca": 3.58, "N": 31.33, "O": 28.92, "Si": 36.17}, "method": "One cell of this glass, which learned potentials quenched from the melt and DFT then relaxed. One cell's values scatter about the glass's. Springs kept the hot anions from pairing. So fast a quench leaves more disorder than a real glass has, and the composition may really crystallise or unmix. VASP then calculated the cells in r²SCAN+rVV10 at one k-point, without spin. A cell counts as relaxed if no force is over 0.15 eV/Å. A learned potential proposes how the ions follow a strain or a field, and directions in which it slides are pinned. That can leave one cell's modulus a fifth too high. The moduli are Voigt's averages, an upper bound. Neighbours are counted within 1.32 times the cation's usual distance to its three nearest anions, and their means are over the cations. The mean bond length averages each kind of bond's median. The formation energy is from the elements' crystals and molecules, whose runs had their own cutoff and k-meshes, with no correction. The electrons' responses are plain r²SCAN's. The spectrum is of independent electrons on a finer mesh, with the empty bands raised by HSE06's shift. Tauc's line is fitted where α is 30,000 to 200,000 per cm, and no gap is given where it ends well below the cells' lowest transitions. The index is at 633 nm, from ε∞ in a finite field, with that spectrum's dispersion.", "check_against_measurements": {"summary": "Against measurements on dense films and bulk glasses of oxides and oxynitrides, this method's mean error, and its root-mean-square error in a change, were: density 1% low and 5% (45 cases); Young's modulus 18% low and 21% (29 cases); index 1% high and 3% (34 cases); dielectric constant κ 3% low and 37% (76 cases); Tauc gap 13% low and 23% (31 cases, and 1 with no value). Over amorphous materials of all sorts, they were 1% high and 2% for 50 bond lengths, and 1% high and 13% for 53 coordination numbers. No formation energy or thermal conductivity was compared.", "properties": {"density": {"bar": "met", "least_change_taken_as_resolved": "12%"}, "Young's modulus": {"bar": "missed, with an error in a change of 21% (23% among films), against a bar of 11% and 64% for predicting no change", "least_change_taken_as_resolved": "26%"}, "refractive index": {"bar": "missed, with an error in a change of 4.1% among films, against a bar of 3.5% and 19% for predicting no change", "least_change_taken_as_resolved": "7%"}, "dielectric constant κ": {"bar": "missed, with an error in a change of 37% (45% among films), against a bar of 15% and 90% for predicting no change", "least_change_taken_as_resolved": "57%"}, "Tauc gap": {"bar": "missed, with an error in a change of 23%, against a bar of 9% and 39% for predicting no change", "least_change_taken_as_resolved": "26%"}, "mean bond length": {"bar": "missed, with an error in a change of 2.7% among films, against a bar of 2% and 22% for predicting no change", "least_change_taken_as_resolved": "4%"}, "mean coordination number": {"bar": "missed, with an error in a change of 13% (15% among films), against a bar of 10% and 69% for predicting no change", "least_change_taken_as_resolved": "17%"}}}, "atoms_in_the_cell": {"Ca": 4, "N": 32, "O": 30, "Si": 37}, "density_g_per_cm3": 2.755, "youngs_modulus_gpa": 150.952, "mean_coordination": 4.244, "mean_bond_length_angstrom": 1.812, "formation_energy_ev_per_atom": -1.95, "bulk_modulus_gpa": 112.138, "shear_modulus_gpa": 59.167, "failures": [], "structure_from_the_learned_potential": {"cubic_cell_side_angstrom": 10.87, "positions_angstrom": {"Ca": [[2.055, 8.602, 8.802], [4.829, 7.47, 4.141], [6.022, 3.782, 4.306], [7.098, 4.328, 10.829]], "N": [[5.01, 7.716, 0.506], [6.794, 6.465, 7.306], [7.256, 6.343, 1.457], [1.847, 10.106, 4.753], [6.816, 6.184, 4.337], [9.383, 0.302, 1.185], [2.941, 2.416, 9.334], [4.257, 4.528, 7.81], [4.136, 5.015, 10.535], [10.354, 0.838, 5.423], [0.417, 2.921, 1.914], [0.86, 0.952, 7.859], [5.915, 0.564, 8.021], [7.285, 9.267, 1.307], [7.3, 0.385, 5.605], [8.736, 4.622, 3.213], [3.45, 1.625, 6.683], [2.137, 1.901, 4.048], [3.126, 7.971, 5.69], [8.831, 10.177, 3.594], [3.125, 8.818, 2.545], [9.216, 7.839, 8.274], [0.993, 7.412, 4.124], [1.943, 5.506, 6.008], [10.829, 1.711, 10.256], [10.362, 5.211, 7.445], [9.014, 10.815, 7.713], [8.14, 4.354, 6.007], [8.603, 2.288, 3.939], [0.221, 8.878, 2.33], [3.223, 10.016, 7.568], [5.645, 2.883, 9.729]], "O": [[3.398, 6.226, 2.01], [0.625, 7.628, 6.868], [1.594, 3.358, 7.068], [7.169, 0.791, 10.522], [0.011, 5.926, 2.091], [9.036, 6.908, 5.856], [6.552, 0.485, 3.009], [6.578, 3.367, 2.187], [4.957, 1.608, 4.456], [2.752, 7.443, 10.678], [8.865, 2.935, 1.04], [4.484, 7.043, 8.618], [4.586, 0.492, 10.423], [4.62, 5.936, 5.95], [10.728, 3.936, 5.078], [2.701, 1.45, 1.222], [8.528, 9.554, 9.998], [9.051, 7.306, 3.232], [0.1, 9.742, 9.261], [3.068, 3.724, 2.213], [1.622, 4.869, 0.442], [2.089, 10.809, 10.101], [7.01, 7.446, 9.863], [6.996, 9.1, 7.606], [6.188, 9.294, 4.018], [0.344, 0.492, 2.949], [3.807, 3.736, 5.09], [9.568, 2.6, 7.349], [4.695, 10.38, 5.652], [8.187, 4.378, 8.925]], "Si": [[7.262, 9.861, 2.903], [9.465, 9.476, 8.716], [0.938, 0.664, 4.46], [1.694, 8.891, 3.409], [3.456, 4.791, 6.287], [10.617, 7.338, 2.972], [4.418, 0.261, 7.224], [3.524, 2.117, 5.056], [4.247, 3.651, 9.319], [8.953, 4.102, 7.602], [8.049, 10.491, 0.326], [10.043, 6.885, 7.142], [0.644, 0.453, 9.498], [10.186, 1.117, 7.113], [10.117, 1.869, 0.825], [7.89, 6.142, 2.988], [5.886, 0.153, 4.526], [5.857, 1.245, 9.667], [3.112, 1.127, 10.549], [2.067, 2.404, 2.367], [9.145, 3.803, 4.668], [4.23, 6.737, 10.195], [0.5, 4.547, 1.533], [3.499, 7.786, 1.346], [5.169, 6.012, 7.507], [1.698, 7.149, 5.634], [10.101, 10.264, 2.446], [8.755, 0.696, 4.634], [7.637, 6.038, 5.799], [3.153, 4.905, 1.083], [3.044, 9.589, 5.929], [8.117, 3.164, 2.501], [6.743, 7.692, 0.638], [7.47, 7.703, 8.328], [2.183, 2.037, 7.798], [0.635, 4.49, 6.411], [7.318, 10.683, 7.237]]}}, "structure_relaxed_by_dft": {"cubic_cell_side_angstrom": 10.864, "positions_angstrom": {"Ca": [[2.085, 8.623, 8.826], [4.827, 7.468, 4.145], [6.006, 3.801, 4.279], [7.084, 4.316, 10.825]], "N": [[5.01, 7.728, 0.507], [6.777, 6.464, 7.297], [7.254, 6.337, 1.448], [1.84, 10.099, 4.753], [6.808, 6.187, 4.327], [9.374, 0.303, 1.183], [2.94, 2.415, 9.339], [4.237, 4.533, 7.812], [4.145, 5.018, 10.532], [10.345, 0.836, 5.428], [0.436, 2.918, 1.901], [0.858, 0.955, 7.859], [5.918, 0.568, 8.015], [7.291, 9.261, 1.303], [7.301, 0.383, 5.603], [8.715, 4.62, 3.217], [3.445, 1.625, 6.686], [2.139, 1.892, 4.047], [3.126, 7.963, 5.681], [8.83, 10.169, 3.589], [3.138, 8.815, 2.567], [9.203, 7.827, 8.273], [0.986, 7.408, 4.119], [1.931, 5.504, 5.997], [10.831, 1.701, 10.257], [10.349, 5.2, 7.443], [9.01, 10.806, 7.717], [8.125, 4.352, 6.005], [8.601, 2.283, 3.935], [0.229, 8.877, 2.319], [3.236, 10.005, 7.557], [5.644, 2.886, 9.715]], "O": [[3.422, 6.222, 2.028], [0.623, 7.624, 6.865], [1.609, 3.365, 7.062], [7.179, 0.799, 10.506], [10.864, 5.932, 2.067], [9.026, 6.9, 5.856], [6.552, 0.484, 3.007], [6.571, 3.367, 2.172], [4.962, 1.615, 4.458], [2.754, 7.449, 10.689], [8.869, 2.937, 1.037], [4.463, 7.043, 8.613], [4.594, 0.492, 10.412], [4.608, 5.93, 5.94], [10.713, 3.917, 5.082], [2.71, 1.425, 1.231], [8.525, 9.539, 9.996], [9.041, 7.312, 3.216], [0.105, 9.726, 9.248], [3.086, 3.711, 2.211], [1.64, 4.878, 0.457], [2.097, 10.794, 10.093], [6.99, 7.431, 9.852], [6.987, 9.097, 7.598], [6.179, 9.287, 4.012], [0.333, 0.5, 2.953], [3.801, 3.735, 5.087], [9.544, 2.59, 7.355], [4.697, 10.382, 5.645], [8.173, 4.397, 8.916]], "Si": [[7.263, 9.851, 2.899], [9.46, 9.463, 8.712], [0.933, 0.663, 4.462], [1.695, 8.889, 3.408], [3.436, 4.784, 6.288], [10.612, 7.339, 2.961], [4.418, 0.265, 7.218], [3.521, 2.115, 5.057], [4.243, 3.651, 9.317], [8.939, 4.096, 7.593], [8.049, 10.49, 0.323], [10.037, 6.876, 7.143], [0.646, 0.443, 9.496], [10.178, 1.113, 7.118], [10.125, 1.867, 0.836], [7.883, 6.145, 2.981], [5.889, 0.158, 4.526], [5.863, 1.249, 9.658], [3.117, 1.124, 10.547], [2.076, 2.392, 2.367], [9.129, 3.799, 4.668], [4.233, 6.741, 10.196], [0.498, 4.548, 1.526], [3.505, 7.79, 1.358], [5.153, 6.013, 7.498], [1.693, 7.146, 5.627], [10.099, 10.256, 2.438], [8.753, 0.69, 4.629], [7.621, 6.035, 5.793], [3.173, 4.906, 1.094], [3.037, 9.577, 5.925], [8.113, 3.158, 2.499], [6.737, 7.69, 0.635], [7.457, 7.695, 8.319], [2.18, 2.041, 7.803], [0.632, 4.486, 6.408], [7.318, 10.681, 7.235]]}}, "run_times": ["melt and quench on the learned potential PET-MAD-S 1.6 (with VASP's single points, to correct its pressure), 6 runs (101 to 103 atoms): 6,898 to 9,843 s each on 4 vCPUs (AMD EPYC).", "r²SCAN+rVV10 relaxation in VASP, 6 runs (101 to 103 atoms): 252 to 357 s each on 16 vCPUs (AMD EPYC, Intel Xeon).", "r²SCAN response to a field in VASP, 4 runs (101 to 103 atoms): 650 to 1,799 s each on 16 vCPUs (AMD EPYC, Intel Xeon).", "r²SCAN+rVV10 force constants in VASP, 4 runs (101 to 103 atoms): 482 to 606 s each on 16 vCPUs (AMD EPYC, Intel Xeon).", "r²SCAN+rVV10 elastic constants in VASP, 6 runs (101 to 103 atoms): 549 to 1,010 s each on 16 vCPUs (AMD EPYC, Intel Xeon).", "HSE06 levels in VASP, 4 runs (101 to 103 atoms): 96 to 153 s each on 16 vCPUs (AMD EPYC, Intel Xeon).", "r²SCAN optical spectrum in VASP, 4 runs (101 to 103 atoms): 388 to 566 s each on 16 vCPUs (AMD EPYC, Intel Xeon)."]}